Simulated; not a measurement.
{"formula": "VRhGa", "space_group": "P6_3/mmc", "property": "Bader charges", "method": {"name": "r²SCAN, with Bader's analysis of the density", "program": "our DFT code", "known_error": "In our tests on over 100 crystals, our DFT code's and VASP's mean charges of an element differed by 0.01 e in the median, and by about 0.3 e at most, in perchlorates, where our DFT code's match a calculation with all the electrons."}, "notes": ["A Bader charge is not an oxidation state: in a salt it's usually smaller, and in an alloy it also counts how the atoms share the space.", "Our own script averages the atoms' charges, and gives any maximum of the density on a bond between two like atoms of a non-metal or metalloid to those atoms.", "Electrons between the atoms, as in an electride, count as an atom's unless the density has a maximum there."], "caution": "The crystal's structure or ground state is in some doubt; see the notes after the results.", "structure": {"cell": {"a": 4.344, "c": 5.065}, "sites": [["V", "2a", 0, 0, 0], ["Rh", "2c", "1/3", "2/3", 0.25], ["Ga", "2d", "1/3", "2/3", 0.75]], "relaxed_in": "r²SCAN", "starting_structure": "a calculated one from the Alexandria database"}, "values": {"mean_charges_e": {"V": 0.95, "Rh": -1.09, "Ga": 0.13}, "mean_basin_volumes_Å3": {"V": 10.6, "Rh": 18.1, "Ga": 12.7}}, "ground_state": {"method": "r²SCAN", "program": "our DFT code", "energy_above_hull_meV_per_atom": 4, "magnetic_order": "antiferromagnetic"}, "notes_on_the_results": {"notes": ["The remaining notes are on the crystal's structure and ground state.", "Only some starts reach its moments, and DFT often gives such a metal moments that the real one lacks, so this one's may not be real."]}, "run_times": {"this_property": ["Our DFT code, r²SCAN single point with Bader charges (6 atoms, 1,440 k-points, spin-polarised): 74 s on 4 vCPUs (AMD EPYC)."]}}